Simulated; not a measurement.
{"series": "A radical breaks one of a surface atom's bonds (the etchant: Br; the surface: Si(110), with one H on each top Si atom; the site: 1; the atom's end groups at first: Br; the atom that the radical attacks: the reacting one; the kind of bond: one to the solid; the earlier steps' gas: HBr)", "what_changes": "the number of earlier steps on that atom, and where an atom has unlike bonds the one that breaks", "about": "These values are gathered from the members' own records, and the series may have further members that aren't given here. A pair of members is compared in the methods that have both. The methods disagree on it if two put it in opposite orders, each by more than any stated margin, and it's otherwise too close to tell if one is within that margin. Signs are counted likewise. A percentage is null where the mean size is within the margin. Agreement between methods doesn't show that they're right.", "quantities": [{"quantity": "the reaction energy, in eV", "methods_and_checks": [{"for": ["0, (*Si)(*SiH)₂SiBr, bond to *Si (a back bond)"], "about": "Plane-wave PAW DFT on slabs in the DFT code, with no zero-point terms. A learned potential proposed the structures, r²SCAN+rVV10 converged them, and any other method is a single point on those. For five abstractions of H from silanes and germane by H or Br atoms in the gas, whose measured activation energies are 0.03 to 0.22 eV, r²SCAN+rVV10 and HSE06-D3(BJ) gave no barrier, and CCSD(T) on r²SCAN+rVV10's paths was 67% too low, so all missed our mark. The highest step of one atom's removal didn't predict the measured activation energies of eight whole etches of Si and SiO₂, and missed our mark. Three of those, all by halogens or their atoms, had a stage for which no path to a stable product was found, and the other five were off by 0.8 eV on average (about 80%). RPBE has no dispersion term, so can put a state that dispersion binds, as it does a large adsorbed molecule, far too high. The methods' agreement is therefore also counted without it. A value “on a cluster” is a hybrid's on the slab, corrected to the named method on a cluster that is cut from it, and so isn't independent of that hybrid's."}, {"for": ["1, (*Si)(*SiH)SiBr₂, bond to *Si (a back bond)", "1, (*Si)(*SiH)SiBr₂, bond to *SiH (a chain bond)"], "about": "Plane-wave PAW DFT on slabs in the DFT code, with no zero-point terms. A learned potential proposed the structures, r²SCAN+rVV10 converged them, and any other method is a single point on those. For five abstractions of H from silanes and germane by H or Br atoms in the gas, whose measured activation energies are 0.03 to 0.22 eV, r²SCAN+rVV10 and HSE06-D3(BJ) gave no barrier, and CCSD(T) on r²SCAN+rVV10's paths was 67% too low, so all missed our mark. The highest step of one atom's removal didn't predict the measured activation energies of eight whole etches of Si and SiO₂, and missed our mark. Three of those, all by halogens or their atoms, had a stage for which no path to a stable product was found, and the other five were off by 0.8 eV on average (about 80%). RPBE has no dispersion term, so can put a state that dispersion binds, as it does a large adsorbed molecule, far too high. The methods' agreement is therefore also counted without it."}], "members": [{"member": "0, (*Si)(*SiH)₂SiBr, bond to *Si (a back bond)", "note": "Its own record lists a doubt.", "r²SCAN+rVV10": -1.11, "HSE06-D3(BJ)": -1.07, "rev-vdW-DF2": -1.08, "RPBE": -0.7, "ωB97M-V on a cluster": -0.95}, {"member": "1, (*Si)(*SiH)SiBr₂, bond to *Si (a back bond)", "note": "Its own record lists a doubt. Earlier steps pressed their atoms into a tight place, and the value includes the relief of any strain there.", "r²SCAN+rVV10": -2.78, "HSE06-D3(BJ)": -2.59, "rev-vdW-DF2": -2.64, "RPBE": -2.63}, {"member": "1, (*Si)(*SiH)SiBr₂, bond to *SiH (a chain bond)", "note": "In its only product the radical lies nearer the bond's other atom, so its value isn't this step's. Earlier steps pressed their atoms into a tight place, and the value includes the relief of any strain there."}], "agreement": {"margin": 0.03, "all methods but RPBE and ωB97M-V on a cluster": {"on_each_member's_sign": {"agree": 2, "disagree": 0}, "on_each_pair's_order": {"agree": 1, "disagree": 0}}, "all methods": {"on_each_member's_sign": {"agree": 2, "disagree": 0}, "on_each_pair's_order": {"agree": 1, "disagree": 0}}, "HSE06-D3(BJ) against r²SCAN+rVV10": {"on_each_member's_sign": {"agree": 2, "disagree": 0}, "on_each_pair's_order": {"agree": 1, "disagree": 0}, "mean_difference": 0.115, "mean_absolute_difference_as_percent_of_the_mean_size": 5.9, "mean_absolute_difference_in_changes_between_members_as_percent_of_their_mean_size": 9.0}, "rev-vdW-DF2 against r²SCAN+rVV10": {"on_each_member's_sign": {"agree": 2, "disagree": 0}, "on_each_pair's_order": {"agree": 1, "disagree": 0}, "mean_difference": 0.085, "mean_absolute_difference_as_percent_of_the_mean_size": 4.4, "mean_absolute_difference_in_changes_between_members_as_percent_of_their_mean_size": 6.6}, "RPBE against r²SCAN+rVV10": {"on_each_member's_sign": {"agree": 2, "disagree": 0}, "on_each_pair's_order": {"agree": 1, "disagree": 0}, "mean_difference": 0.28, "mean_absolute_difference_as_percent_of_the_mean_size": 14.4, "mean_absolute_difference_in_changes_between_members_as_percent_of_their_mean_size": 15.6}}}]}